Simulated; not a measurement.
{"formula": "In2MoO6", "space_group": "P4_2/mnm", "property": "point defect", "of": {"defect": "Sn on In's site"}, "method": {"name": "HSE06 supercell at one k-point, with the atoms held where r²SCAN left them after a search in PBEsol, and corrected for its size", "program": "VASP 6.6.1, with our DFT code for the band gap and the permittivities, and pydefect 0.10.1 for the correction"}, "notes": ["Charges from +1 to −1 were calculated, in a supercell of 72 atoms whose images lie 9.6 Å apart. There, at one mean-value k-point, away from Γ, VASP relaxed ten defect structures with PBEsol, and then, with r²SCAN, the best at each charge that the defect held. A relaxation stops, often at its first step in the second functional, once it is predicted to gain under 4 meV more in the first or 8 meV in the second, and that gain is counted. One that runs out of steps may have up to 50 meV left. The size correction (after Kumagai and Oba) uses a static permittivity of 38 to 40 by axis.", "Only the nearest neighbours are listed, so longer bonds may be left out.", "The remaining notes are on the crystal's structure and ground state.", "The gap in r²SCAN is typically 20 to 30% too narrow, by our tests."], "caution": "Some of these results are doubtful; see the notes after them.", "values": {"host_band_gap_eV": 2.32, "stable_charges": [1, 0], "further_charges_may_be_stable": true, "transition_levels": [{"charges": "+1/0", "above_valence_band_eV": null, "below_conduction_band_eV": null}]}, "structure": {"cell": {"a": 4.815, "c": 9.549}, "sites": [["In", "4e", 0, 0, 0.3354], ["Mo", "2a", 0, 0, 0], ["O", "4f", 0.2827, 0.2827, 0], ["O", "8j", 0.3118, 0.3118, 0.3505]], "relaxed_in": "r²SCAN", "starting_structure": "a calculated one from the Alexandria database"}, "ground_state": {"method": "r²SCAN", "program": "our DFT code", "energy_above_hull_meV_per_atom": 79, "magnetic_order": "none"}, "notes_on_the_results": {"notes": ["VASP then ran HSE06 on three of the defect's structures and on the perfect cell, with the atoms held. Those are the states that were stable in r²SCAN or might become so, and the hybrid hasn't tested any other charge. The valence-band top is the perfect cell's highest level, moved by r²SCAN's step from its k-point to the true top, and the gap of 2.3 eV is HSE06's by our DFT code.", "As the Fermi level rises through the gap, the defect's charge goes from +1 to 0. (+1/0) isn't settled: at a charge of 0, the study in r²SCAN, with self-interaction taken out, traps its electron, and the hybrid binds it less than that study does, and by under 0.6 eV if at all, on a structure from that study. It isn't known whether the defect can turn negative.", "Counting from the valence-band top, the study from r²SCAN's energies, in the same gap, has (+1/0) at 1.98 eV. That study's energy at a charge of 0 isn't plain r²SCAN's, whose self-interaction tends to spread a carrier. The trapped electron's energy is taken from its orbital, as calculated in the same structure without that carrier.", "At a charge of +1, it has 6 O at 2.08 Å, where In had 6 O at 2.13 to 2.19 Å.", "With self-interaction taken out, the study in r²SCAN traps an electron 0.34 eV from the conduction-band bottom, at a charge of 0. Methods can differ by half an eV or more on such a carrier, even on one structure.", "At a charge of −1 the extra electrons spread widely from each of the search's usual starting structures that settled in PBEsol, whose conduction band lies too low. So four distorted starting structures were relaxed again at a k-point where that band lies 0.40 eV higher. None gave a settled structure with those electrons localised in the gap. A DX centre isn't ruled out.", "These further numbers aren't settled. A state at a charge of 0 isn't counted, since a carrier is bound less than in r²SCAN with its self-interaction taken out. If it is counted, then by HSE06's own states, at +1 and 0, (+1/0) lies 0.28 eV below the conduction-band bottom.", "No starting structure put a second electron into the first one's distortion, so a state with two may lie lower than any here, which would deepen its level or add one."], "on_the_method": {"known_error": "Twenty donors' levels were 0.13 eV from measured ones on average, but the eight deeper than 0.1 eV were 0.3 off and the worst 1.2."}}, "run_times": {"this_property": ["Our DFT code, r²SCAN single point (18 atoms, 75 k-points): 8 s on 4 vCPUs (Intel Xeon 6975P-C).", "Our DFT code, HSE06 single point (18 atoms, 64 k-points): 39 s on 16 vCPUs (AMD EPYC).", "Our DFT code, r²SCAN single point with band energies (18 atoms, 108 k-points, bands at 4 k-points): 12 s on 4 vCPUs (AMD EPYC).", "Our DFT code, r²SCAN DFPT Γ-point phonons, permittivity and Born charges with their ground state (18 atoms, 100 k-points, further k-points of its own for the field's response): 76 s on 16 vCPUs (AMD EPYC).", "pydefect, finite-size charge corrections, 15 runs: 2 to 4 s each on 4 vCPUs, summing to 44 s.", "Its runs, timed or not, include those on the perfect crystal, and the semilocal search for the defect's structures."]}}